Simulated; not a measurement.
{"material": "TaNi₃ on AlN(10-10)", "family": "contacts to nitride semiconductors", "design": {"semiconductor": "AlN", "face": "(10-10)", "contact": "TaNi3"}, "name": "TaNi₃ on AlN(10-10)", "semiconductor": "AlN", "semiconductor_face": "(10-10)", "contact": "TaNi3", "contact_structure": "relaxed from COD 1522612", "contact_space_group": "I4/mmm", "spin": "none, so any magnetic order is left out", "terminating_element": null, "segregated_element": null, "method": "Periodic cells of alternating semiconductor and contact, each with two interfaces and its own orientation of the contact, which takes the strain. The learned potential PET-MAD chose each cell's endings and arrangement. Our DFT code then relaxed all but the semiconductor's middle in r²SCAN (PAW, 480 eV). A barrier joins r²SCAN's Fermi level to the bulk's HSE06 band edges through the electrostatic potential in that middle, with spin–orbit coupling in the valence edge. It and the interface energy are means of the cell's two interfaces. The interface energy is against the bulk semiconductor and the strained contact, whose strain energy is the learned potential's, at the chemical potentials given, which are in the middle of any range that is left free, and against the pure element for any added atoms. That with no reservoir has each cell at the potentials that favour it least, of those that the two crystals allow. A relaxation has settled once its forces are under 0.12 eV/Å and the next step promises under 0.03 eV, or once they are under 0.35 eV/Å and two steps have gained under 0.03 eV.", "check_against_measurements": {"summary": "This method failed its comparison with measurements on such contacts. Against published electron barriers of 13 contacts on GaN and AlN, it was 1.16 eV off (root mean square), though studies of n-type and p-type layers differ by more than that among themselves. Within one study, the difference between two contacts was 1.00 eV off, which is worse than the 0.42 eV of predicting none. AlGaN₂, BN, most compounds and interface energies are unchecked. That comparison came before the search was made to favour stoichiometric faces, and a rerun of most of its cases was still worse than predicting none. The calculated gaps of GaN and AlN are 3.15 and 5.61 eV, against a measured 3.43 (Liu et al., MRS Proceedings) and 6.02 (Physical Review B 82, 075208, 2010). So these values are this method's, and aren't known to be a real contact's.", "properties": {}}, "notes": ["with one cell, the barrier is that of the arrangement found, and another search could give a different one", "every interface is clean and at 0 K; the search lets the outer 3 to 4 Å of each crystal mix, which for a reactive metal can take up most or all of the contact, as that may be only 11 Å thick", "the search is short and can miss the lowest arrangement, and the barriers have no image lowering or band bending", "the k-mesh is shifted to leave out the zone's centre, so states at a band's very edge aren't sampled; a negative barrier means that the Fermi level lies in the band, and its size is rough", "VASP supplied the band edges' small steps from the k-mesh to the true extrema, and the spin–orbit shift", "in choosing the cells, any more or less N than a stoichiometric face has was priced at whichever end of the semiconductor's range of chemical potentials favours it least"], "electron_barrier_eV": 2.81, "hole_barrier_eV": 2.8, "hse06_band_gap_eV": 5.61, "interface_energy_J_per_m2": 2.04, "interface_energy_with_no_reservoir_J_per_m2": 2.04, "values_are": "means over the cells", "cells_without_a_result": 0, "barrier_standard_error_eV": 0.27, "barrier_standard_error_is": "from the 0.27 eV by which such a contact's cells usually scatter", "chemical_potentials_against_the_elements_eV": {"Al": -1.63, "N": -1.63, "Ta": -0.68, "Ni": -0.23}, "cells": [{"contact_face": "(112)", "contact_strains_percent": [3.6, -2.3], "area_angstrom2": 46.3, "formula": "Al54N54Ni42Ta14", "electron_barrier_eV": 2.81, "hole_barrier_eV": 2.8, "interface_energy_J_per_m2": 2.04, "k_mesh": [6, 4, 1], "largest_force_eV_per_angstrom": 0.116, "relaxation_settled": true, "thickest_mixed_layer_angstrom": 0.0, "contact_atoms": 56, "contact_atoms_over_3.6_angstrom_from_the_semiconductors": 40, "structure_from_the_learned_potential": {"lattice_angstrom": [[0.0, 4.974, 0.0], [-9.318, 0.0, 0.0], [-2.038, -2.487, 39.14]], "species": ["Ta", "Ni", "Ta", "Ni", "Ni", "Ni", "Ni", "Ni", "Ni", "Ni", "Ni", "Ni", "Ni", "Ni", "Ta", "Ta", "N", "N", "Al", "Al", "Al", "N", "Al", "Al", "N", "N", "N", "Al", "N", "N", "Al", "Al", "Al", "N", "N", "Al", "N", "N", "Al", "Al", "Al", "N", "Al", "N", "Al", "N", "Al", "N", "Al", "N", "Al", "N", "Al", "N", "Al", "N", "Al", "N", "Al", "N", "Al", "N", "Al", "N", "Al", "N", "Al", "N", "Al", "N", "Al", "N", "Al", "N", "Al", "N", "Al", "N", "Al", "N", "Al", "N", "Al", "N", "Al", "N", "Al", "N", "Al", "N", "Al", "N", "Al", "N", "Al", "N", "Al", "N", "Al", "N", "Al", "Al", "N", "N", "Al", "N", "N", "Al", "Al", "Al", "N", "N", "Al", "N", "N", "N", "Al", "Al", "N", "Al", "Al", "Al", "N", "N", "Ta", "Ta", "Ni", "Ni", "Ni", "Ni", "Ni", "Ni", "Ni", "Ni", "Ni", "Ni", "Ni", "Ni", "Ta", "Ta", "Ni", "Ni", "Ni", "Ni", "Ni", "Ni", "Ta", "Ta", "Ni", "Ni", "Ni", "Ni", "Ni", "Ni", "Ta", "Ta", "Ni", "Ni", "Ni", "Ni", "Ni", "Ni", "Ta", "Ta"], "cartesian_positions_angstrom": [[-3.039, 0.29, -15.406], [-5.34, 1.566, -15.443], [-7.703, 0.298, -15.392], [-5.341, 4.017, -15.412], [-7.667, 2.784, -15.366], [-0.714, 1.574, -15.391], [-2.981, 2.776, -15.36], [-0.731, 4.021, -15.371], [-6.105, 0.35, -13.485], [-1.533, 0.378, -13.38], [-8.556, 4.023, -13.37], [-3.844, 1.5, -13.372], [-8.551, 1.518, -13.362], [-3.861, 3.988, -13.355], [-6.212, 2.814, -13.194], [-1.535, 2.853, -13.059], [-3.029, 3.098, -11.325], [-0.09, 3.088, -11.319], [-3.069, 0.072, -11.265], [-0.028, 0.064, -11.249], [-6.218, 5.011, -11.187], [-6.21, 3.082, -11.173], [-7.817, 2.49, -10.362], [-4.608, 2.495, -10.357], [-4.633, 0.604, -10.319], [-7.791, 0.6, -10.309], [-1.551, 0.62, -10.269], [-1.559, 2.497, -10.238], [-7.787, 3.082, -8.567], [-4.639, 3.084, -8.566], [-4.648, 4.984, -8.514], [-7.776, 4.981, -8.509], [-1.554, 4.985, -8.476], [-1.555, 3.094, -8.496], [-6.212, 0.596, -7.642], [-6.213, 2.499, -7.655], [-3.108, 0.602, -7.613], [-9.318, 0.601, -7.612], [-9.309, 2.496, -7.607], [-3.117, 2.496, -7.606], [-6.211, 0.014, -5.832], [-6.212, 3.085, -5.857], [-3.107, 0.013, -5.814], [-3.108, 3.089, -5.831], [0.002, 0.012, -5.813], [0.002, 3.089, -5.831], [-7.765, 2.501, -4.931], [-7.765, 0.602, -4.931], [-4.659, 2.501, -4.931], [-4.659, 0.602, -4.931], [-1.553, 2.501, -4.931], [-1.553, 0.602, -4.931], [-4.659, 0.014, -3.138], [-4.659, 3.089, -3.138], [-1.553, 0.014, -3.138], [-1.553, 3.089, -3.138], [-7.765, 0.014, -3.138], [-7.765, 3.089, -3.138], [-6.212, 2.501, -2.242], [-6.212, 0.602, -2.242], [-3.106, 2.501, -2.242], [-3.106, 0.602, -2.242], [0.0, 2.501, -2.242], [0.0, 0.602, -2.242], [-3.106, 0.014, -0.448], [-3.106, 3.089, -0.448], [0.0, 0.014, -0.448], [0.0, 3.089, -0.448], [-6.212, 0.014, -0.448], [-6.212, 3.089, -0.448], [-4.659, 2.501, 0.448], [-4.659, 0.602, 0.448], [-1.553, 2.501, 0.448], [-1.553, 0.602, 0.448], [-7.765, 2.501, 0.448], [-7.765, 0.602, 0.448], [-1.553, 0.014, 2.242], [-1.553, 3.089, 2.242], [-7.765, 0.014, 2.242], [-7.765, 3.089, 2.242], [-4.659, 0.014, 2.242], [-4.659, 3.089, 2.242], [-3.106, 2.501, 3.138], [-3.106, 0.602, 3.138], [0.0, 2.501, 3.138], [0.0, 0.602, 3.138], [-6.212, 2.501, 3.138], [-6.212, 0.602, 3.138], [0.0, 0.014, 4.931], [0.0, 3.089, 4.931], [-6.212, 0.014, 4.931], [-6.212, 3.089, 4.931], [-3.106, 0.014, 4.931], [-3.106, 3.089, 4.931], [-1.551, 2.5, 5.814], [-1.551, 0.604, 5.831], [-7.765, 2.502, 5.831], [-7.765, 0.599, 5.857], [-4.66, 2.5, 5.813], [-4.661, 0.603, 5.831], [-1.542, 4.985, 7.606], [-4.667, 4.984, 7.606], [-4.659, 3.089, 7.611], [-1.55, 3.09, 7.613], [-7.764, 4.987, 7.655], [-7.765, 3.084, 7.642], [-3.104, 0.61, 8.496], [-3.104, 2.501, 8.476], [-6.2, 2.496, 8.508], [-0.01, 2.499, 8.514], [-0.02, 0.6, 8.566], [-6.19, 0.598, 8.566], [-3.1, 4.987, 10.239], [-3.107, 3.11, 10.269], [-6.186, 3.089, 10.308], [-0.024, 3.094, 10.32], [-0.048, 4.985, 10.358], [-6.158, 4.979, 10.36], [-7.764, 0.598, 11.174], [-7.758, 2.526, 11.185], [-4.63, 2.553, 11.246], [-1.59, 2.563, 11.263], [-1.631, 0.616, 11.324], [-4.57, 0.604, 11.32], [-3.108, 0.37, 13.062], [-7.756, 0.328, 13.197], [-0.784, 1.504, 13.354], [-5.413, 4.007, 13.359], [-0.798, 3.987, 13.373], [-5.408, 1.536, 13.366], [-3.116, 2.868, 13.38], [-7.859, 2.839, 13.484], [-3.916, 1.537, 15.369], [-1.664, 0.29, 15.356], [-3.932, 4.063, 15.39], [-6.296, 0.299, 15.365], [-8.624, 1.533, 15.411], [-8.624, 4.054, 15.443], [-6.262, 2.786, 15.389], [-1.613, 2.778, 15.406], [-2.484, 4.041, 17.487], [-7.141, 4.044, 17.486], [-2.486, 1.538, 17.488], [-7.146, 1.539, 17.479], [-4.786, 2.793, 17.464], [-0.15, 2.791, 17.499], [-0.179, 0.306, 17.491], [-4.817, 0.307, 17.462], [-1.018, 1.552, 19.583], [-5.668, 1.553, 19.555], [-1.019, 4.03, 19.582], [-5.666, 4.029, 19.557], [-3.342, 0.304, 19.57], [-8.001, 0.306, 19.569], [-8.003, 2.79, 19.569], [-3.345, 2.789, 19.57], [-8.861, 4.044, 21.652], [-4.201, 4.04, 21.652], [-8.855, 1.538, 21.66], [-4.199, 1.538, 21.652], [-1.897, 2.793, 21.674], [-6.534, 2.791, 21.639], [-6.51, 0.306, 21.649], [-1.872, 0.307, 21.678]]}, "structure_relaxed_in_r2scan": {"lattice_angstrom": [[0.0, 4.974, 0.0], [-9.318, 0.0, 0.0], [-2.047, -2.514, 39.17]], "species": ["Ta", "Ni", "Ta", "Ni", "Ni", "Ni", "Ni", "Ni", "Ni", "Ni", "Ni", "Ni", "Ni", "Ni", "Ta", "Ta", "N", "N", "Al", "Al", "Al", "N", "Al", "Al", "N", "N", "N", "Al", "N", "N", "Al", "Al", "Al", "N", "N", "Al", "N", "N", "Al", "Al", "Al", "N", "Al", "N", "Al", "N", "Al", "N", "Al", "N", "Al", "N", "Al", "N", "Al", "N", "Al", "N", "Al", "N", "Al", "N", "Al", "N", "Al", "N", "Al", "N", "Al", "N", "Al", "N", "Al", "N", "Al", "N", "Al", "N", "Al", "N", "Al", "N", "Al", "N", "Al", "N", "Al", "N", "Al", "N", "Al", "N", "Al", "N", "Al", "N", "Al", "N", "Al", "N", "Al", "Al", "N", "N", "Al", "N", "N", "Al", "Al", "Al", "N", "N", "Al", "N", "N", "N", "Al", "Al", "N", "Al", "Al", "Al", "N", "N", "Ta", "Ta", "Ni", "Ni", "Ni", "Ni", "Ni", "Ni", "Ni", "Ni", "Ni", "Ni", "Ni", "Ni", "Ta", "Ta", "Ni", "Ni", "Ni", "Ni", "Ni", "Ni", "Ta", "Ta", "Ni", "Ni", "Ni", "Ni", "Ni", "Ni", "Ta", "Ta", "Ni", "Ni", "Ni", "Ni", "Ni", "Ni", "Ta", "Ta"], "cartesian_positions_angstrom": [[-3.038, 0.353, -15.444], [-5.352, 1.615, -15.458], [-7.708, 0.354, -15.42], [-5.368, 4.075, -15.452], [-7.672, 2.831, -15.382], [-0.729, 1.622, -15.384], [-2.997, 2.834, -15.376], [-0.741, 4.074, -15.382], [-6.132, 0.387, -13.496], [-1.565, 0.398, -13.37], [-8.547, 4.079, -13.415], [-3.856, 1.555, -13.413], [-8.552, 1.56, -13.378], [-3.889, 4.077, -13.446], [-6.213, 2.851, -13.216], [-1.564, 2.886, -13.068], [-3.016, 3.103, -11.247], [-0.09, 3.087, -11.3], [-3.054, 0.058, -11.28], [-0.038, 0.058, -11.27], [-6.221, 5.024, -11.215], [-6.205, 3.085, -11.181], [-7.818, 2.491, -10.383], [-4.597, 2.495, -10.373], [-4.628, 0.604, -10.32], [-7.797, 0.601, -10.306], [-1.543, 0.618, -10.25], [-1.554, 2.49, -10.236], [-7.782, 3.081, -8.56], [-4.642, 3.083, -8.552], [-4.646, 4.983, -8.536], [-7.776, 4.982, -8.527], [-1.55, 4.984, -8.486], [-1.548, 3.092, -8.475], [-6.21, 0.595, -7.64], [-6.211, 2.498, -7.665], [-3.109, 0.601, -7.608], [-9.311, 0.6, -7.602], [-9.304, 2.494, -7.612], [-3.116, 2.496, -7.613], [-6.211, 0.014, -5.843], [-6.212, 3.084, -5.849], [-3.108, 0.013, -5.824], [-3.108, 3.089, -5.821], [0.002, 0.012, -5.821], [0.003, 3.089, -5.82], [-7.765, 2.501, -4.931], [-7.765, 0.602, -4.931], [-4.659, 2.501, -4.931], [-4.659, 0.602, -4.931], [-1.553, 2.501, -4.931], [-1.553, 0.602, -4.931], [-4.659, 0.014, -3.138], [-4.659, 3.089, -3.138], [-1.553, 0.014, -3.138], [-1.553, 3.089, -3.138], [-7.765, 0.014, -3.138], [-7.765, 3.089, -3.138], [-6.212, 2.501, -2.242], [-6.212, 0.602, -2.242], [-3.106, 2.501, -2.242], [-3.106, 0.602, -2.242], [0.0, 2.501, -2.242], [0.0, 0.602, -2.242], [-3.106, 0.014, -0.448], [-3.106, 3.089, -0.448], [0.0, 0.014, -0.448], [0.0, 3.089, -0.448], [-6.212, 0.014, -0.448], [-6.212, 3.089, -0.448], [-4.659, 2.501, 0.448], [-4.659, 0.602, 0.448], [-1.553, 2.501, 0.448], [-1.553, 0.602, 0.448], [-7.765, 2.501, 0.448], [-7.765, 0.602, 0.448], [-1.553, 0.014, 2.242], [-1.553, 3.089, 2.242], [-7.765, 0.014, 2.242], [-7.765, 3.089, 2.242], [-4.659, 0.014, 2.242], [-4.659, 3.089, 2.242], [-3.106, 2.501, 3.138], [-3.106, 0.602, 3.138], [0.0, 2.501, 3.138], [0.0, 0.602, 3.138], [-6.212, 2.501, 3.138], [-6.212, 0.602, 3.138], [0.0, 0.014, 4.931], [0.0, 3.089, 4.931], [-6.212, 0.014, 4.931], [-6.212, 3.089, 4.931], [-3.106, 0.014, 4.931], [-3.106, 3.089, 4.931], [-1.551, 2.499, 5.824], [-1.551, 0.602, 5.821], [-7.765, 2.5, 5.842], [-7.764, 0.597, 5.849], [-4.661, 2.498, 5.82], [-4.662, 0.602, 5.82], [-1.542, 4.981, 7.613], [-4.672, 4.979, 7.611], [-4.664, 3.085, 7.602], [-1.549, 3.086, 7.607], [-7.765, 4.983, 7.664], [-7.766, 3.079, 7.639], [-3.111, 0.603, 8.474], [-3.108, 2.495, 8.485], [-6.2, 2.492, 8.526], [-0.012, 2.494, 8.535], [-0.016, 0.594, 8.552], [-6.194, 0.592, 8.56], [-3.104, 4.974, 10.234], [-3.114, 3.101, 10.25], [-6.178, 3.083, 10.305], [-0.029, 3.087, 10.32], [-0.06, 4.977, 10.372], [-6.156, 4.973, 10.382], [-7.769, 0.592, 11.18], [-7.754, 2.531, 11.214], [-4.619, 2.54, 11.269], [-1.603, 2.539, 11.279], [-1.641, 0.612, 11.244], [-4.567, 0.596, 11.301], [-3.082, 0.387, 13.066], [-7.754, 0.352, 13.214], [-0.758, 1.577, 13.445], [-5.412, 4.032, 13.376], [-0.789, 4.026, 13.414], [-5.416, 1.576, 13.41], [-3.08, 2.873, 13.369], [-7.831, 2.862, 13.495], [-3.905, 1.569, 15.379], [-1.649, 0.329, 15.374], [-3.918, 4.09, 15.383], [-6.293, 0.326, 15.38], [-8.595, 1.57, 15.45], [-8.612, 4.084, 15.457], [-6.255, 2.822, 15.418], [-1.609, 2.821, 15.443], [-2.484, 4.072, 17.503], [-7.135, 4.071, 17.504], [-2.484, 1.566, 17.503], [-7.135, 1.567, 17.503], [-4.775, 2.821, 17.472], [-0.148, 2.821, 17.516], [-0.171, 0.335, 17.515], [-4.812, 0.334, 17.477], [-1.025, 1.58, 19.599], [-5.669, 1.58, 19.569], [-1.025, 4.054, 19.598], [-5.669, 4.054, 19.57], [-3.347, 0.329, 19.584], [-8.006, 0.329, 19.584], [-8.006, 2.816, 19.584], [-3.347, 2.816, 19.584], [-8.877, 4.067, 21.664], [-4.21, 4.067, 21.666], [-8.877, 1.562, 21.665], [-4.21, 1.561, 21.665], [-1.919, 2.816, 21.697], [-6.546, 2.816, 21.653], [-6.523, 0.33, 21.653], [-1.883, 0.329, 21.691]]}}], "run_times": ["structure search with the learned potential PET-MAD (164 atoms): 740 s on 16 vCPUs (AMD EPYC).", "r²SCAN relaxation in our DFT code (164 atoms): 575 s on 16 vCPUs (AMD EPYC).", "r²SCAN single point in our DFT code (164 atoms): 1,345 s on 16 vCPUs (AMD EPYC)."]}